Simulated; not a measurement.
{"formula": "Lu2Si2O7", "space_group": "C2/m", "property": "point defect", "of": {"defect": "interstitial Si"}, "method": {"name": "HSE06 supercell at one k-point, with the atoms relaxed from where r²SCAN left them after a search in PBEsol, and corrected for its size, with r²SCAN's changes of energy in a larger supercell of 132 atoms", "program": "VASP 6.6.1, with our DFT code for the band gap and the permittivities, and pydefect 0.10.1 for the correction", "known_error": "This sort of defect wasn't checked systematically, but donors' levels deeper than 0.1 eV were 0.3 eV from measured ones on average, and anion vacancies' 0.5 eV; those tests had no larger supercell and no relaxation in the hybrid."}, "notes": ["Charges from +4 to −2 were calculated, in a supercell of 66 atoms whose images lie 9.5 Å apart. There, at one mean-value k-point, away from Γ, VASP relaxed 54 defect structures with PBEsol, and then, with r²SCAN, the best at each charge that the defect held. A relaxation stops, often at its first step in the second functional, once it is predicted to gain under 4 meV more in the first or 8 meV in the second, and that gain is counted. One that runs out of steps may have up to 50 meV left. The size correction (after Kumagai and Oba) uses a static permittivity of 7.8 to 9.3 by axis.", "Each charge's spin was chosen in PBEsol, at a k-point that splits degenerate levels, so a higher one may be the true one. Only its likeliest places were calculated, so a lower one may have been missed. Only the nearest neighbours are listed, so longer bonds may be left out.", "The remaining notes are on the crystal's structure and ground state.", "The gap in r²SCAN is typically 20 to 30% too narrow, by our tests."], "caution": "Some of these results are doubtful; see the notes after them.", "values": {"host_band_gap_eV": 6.54, "stable_charges": [4, 2, 1, 0, -2], "transition_levels": [{"charges": "+4/+2", "above_valence_band_eV": 2.85, "below_conduction_band_eV": 3.69}, {"charges": "+2/+1", "above_valence_band_eV": 4.06, "below_conduction_band_eV": 2.48}, {"charges": "+1/0", "above_valence_band_eV": 4.5, "below_conduction_band_eV": 2.04}, {"charges": "0/-2", "above_valence_band_eV": 5.37, "below_conduction_band_eV": 1.16}]}, "structure": {"cell": {"a": 6.758, "b": 8.831, "c": 4.727, "beta": 102.09}, "sites": [["Lu", "4g", 0, 0.3076, 0], ["Si", "4i", 0.22, 0, 0.4113], ["O", "2c", 0, 0, 0.5], ["O", "4i", 0.3846, 0, 0.7153], ["O", "8j", 0.2362, 0.1515, 0.2197]], "relaxed_in": "r²SCAN", "starting_structure": "a measured one from the Crystallography Open Database"}, "ground_state": {"method": "r²SCAN", "program": "our DFT code", "energy_above_hull_meV_per_atom": 0, "magnetic_order": "none"}, "notes_on_the_results": {"notes": ["VASP then relaxed the perfect cell and seven of the defect's structures in HSE06, on the same lattice. The perfect cell's atoms moved by up to 0.01 Å, which gained 0.01 eV, and the defect's structures were given the same moves beforehand. The valence-band top is the perfect cell's highest level, moved by r²SCAN's step from its k-point to the true top, and the gap of 6.5 eV is HSE06's by our DFT code.", "With r²SCAN, VASP also relaxed the states that are stable or nearly so in a larger supercell, of 132 atoms whose images lie 12.6 Å apart, and corrected them likewise. That changed their energies by −0.21 eV at +4, −0.11 eV at +3, +0.04 eV at +2, +0.09 eV at +1, +0.12 eV at 0, +0.07 eV at −1 and +0.22 eV at −2. HSE06 wasn't run in that cell, and its energies at those charges are given the same changes. A still larger cell might move a level by up to as much again, either way.", "As the Fermi level rises through the gap, the defect's charge goes from +4 to +2, then +1, then 0, then −2. (+4/+2) lies 2.85 eV above the valence-band top and 3.69 eV below the conduction-band bottom. It takes more than one electron at once (negative U), and there the charge +3 lies 0.35 eV higher. (+2/+1) lies 4.06 eV above the valence-band top and 2.48 eV below the conduction-band bottom. (+1/0) lies 4.50 eV above the valence-band top and 2.04 eV below the conduction-band bottom. (0/−2) lies 5.37 eV above the valence-band top and 1.16 eV below the conduction-band bottom. It takes more than one electron at once (negative U), and there the charge −1 lies 0.14 eV higher.", "Counting from the valence-band top, the study from r²SCAN's energies, in the same gap, has (+4/+2) at 2.77 eV; (+2/+1) at 3.96 eV; (+1/0) at 4.47 eV; (0/−2) at 5.26 eV.", "At a charge of +2, it has 3 O at 1.74 to 1.81 Å, and 2 O atoms have moved 0.9 Å off their sites. At a charge of +1, with one unpaired electron and 64% of the atoms' spin on one Si and one Lu, it has 2 O at 1.75 to 1.78 Å, and one Lu atom has moved 1.0 Å away from it. At a charge of 0, it has 2 O at 1.86 to 1.90 Å, and one Lu atom has moved 0.9 Å away from it. At a charge of +4, it has 5 O at 1.69 to 1.83 Å, and 2 O atoms have moved 1.1 Å off their sites. At a charge of −2, it has 2 O at 2.06 Å.", "The defect's own relaxation in HSE06 gained 0.01 eV at +4, 0.01 eV at +3, 0.02 eV at +2, 0.02 eV at +1, 0.03 eV at 0, 0.02 eV at −1 and 0.04 eV at −2.", "The following capture's numbers are only for information, and aren't settled, since one of its two states isn't counted as stable. At a charge of +4 the defect can capture an electron from the conduction-band bottom, which frees 3.34 eV. The atoms then rearrange, by 24.4 amu^½ Å in mass-weighted distance, and give 2.34 eV to phonons, so the emission peaks at 1.00 eV. Of that relaxation, 0.41 eV is the correction for the cell's size, mostly for the ions' polarisation beyond it. The motion and its forces are only those within the cell. An atom moves by 1.5 Å or more, so that distance is too long if a like site lies nearer. By the forces that set off that motion, the phonons' mean energy is 14 meV, and so the Huang–Rhys factor is 165. That makes the band 0.43 eV wide at half its height in the cold, and 0.83 eV at 300 K. The two states' parabolas cross 0.11 eV up, which is the classical barrier to capture without light. Any error in HSE06's gap passes into these energies. This capture is at the level (+4/+3), 3.20 eV above the valence-band top and 3.34 eV below the conduction-band bottom. That isn't among the levels above, since the state at a charge of +3 misses being stable by 0.35 eV where it comes nearest. In that state, with one unpaired electron and 41% of the atoms' spin on one Si, it has 4 O at 1.71 to 1.84 Å, and one O atom has moved 0.8 Å towards it.", "HSE06 often makes so wide a gap too narrow, by a few tenths of an eV or, in the widest, by over 2 eV, so levels may lie further from one edge or both than is given, and one just inside the true gap may be missed."]}, "run_times": {"this_property": ["Our DFT code, r²SCAN single point (11 atoms, 75 k-points): 6 s on 4 vCPUs (Intel Xeon 6975P-C).", "Our DFT code, HSE06 single point with band energies (11 atoms, 36 k-points, bands at 4 k-points): 41 s on 16 vCPUs (AMD EPYC).", "Our DFT code, r²SCAN single point with band energies (11 atoms, 144 k-points, bands at 4 k-points): 12 s on 4 vCPUs (AMD EPYC).", "Our DFT code, r²SCAN DFPT Γ-point phonons, permittivity and Born charges with their ground state (11 atoms, 75 k-points, further k-points of its own for the field's response): 27 s on 16 vCPUs (AMD EPYC).", "pydefect, finite-size charge corrections, 63 runs: 1 to 5 s each on 4 vCPUs, summing to 2.5 min.", "Its runs, timed or not, include those on the perfect crystal, and the semilocal search for the defect's structures."]}}